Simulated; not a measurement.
{"formula": "BaCa2PbCl8", "space_group": "P2/m", "property": "refractive index and optical absorption", "method": {"name": "r²SCAN with spin–orbit coupling, by independent particles, with the shift that would give HSE06's gap without the coupling, and without excitons, local fields or phonons", "program": "dft", "known_error": "In our tests it missed 15 measured gaps of compounds of Tl, Pb or Bi by 0.4 eV on average, mostly too low, and eight refractive indices were 4% too high."}, "notes": ["Each transition is smeared by 0.1 eV, which limits how well an onset is placed.", "In our tests on five halides of Tl or Pb, HSE06's gap with the coupling was 0.4 to 1.0 eV narrower than the measured one.", "The remaining notes are on the crystal's structure and ground state.", "Without spin–orbit coupling, the gap in r²SCAN+rVV10 of a halide of Tl or Pb is typically about 10% too narrow.", "With spin–orbit coupling a gap in r²SCAN+rVV10 is usually too narrow, so it needn't be nearer the real one than the gap without."], "values": {"refractive_index_at_long_wavelengths": 1.77, "electronic_permittivity": 3.12, "refractive_index_at_589_nm": 1.81, "refractive_index_at_589_nm_by_polarisation": {"along c": 1.79, "along a": 1.81, "along b": 1.82}, "birefringence_at_long_wavelengths": 0.033, "birefringence_at_589_nm": 0.034, "abbe_number": 28, "onset_of_direct_absorption_at_1_per_μm_eV": 4.56, "onset_above_band_gap_eV": 0.08, "onset_of_direct_absorption_at_10_per_μm_eV": 4.62, "direct_absorption_at_589_nm_per_μm": 0, "efficiency_of_an_ideal_solar_cell_0.5_μm_thick_by_direct_absorption_percent": 0.0}, "structure": {"cell": {"a": 6.528, "b": 8.654, "c": 6.506, "beta": 90.71}, "sites": [["Ba", "1a", 0, 0, 0], ["Ca", "2l", 0.5, 0.2546, 0.5], ["Pb", "1b", 0, 0.5, 0], ["Cl", "2m", 0.2715, 0, 0.6227], ["Cl", "2n", 0.2662, 0.5, 0.6413], ["Cl", "4o", 0.2663, 0.2622, 0.1528]], "relaxed_in": "r²SCAN+rVV10", "starting_structure": "a calculated one from the Alexandria database"}, "ground_state": {"method": "r²SCAN+rVV10", "program": "dft", "energy_above_hull_meV_per_atom": 74, "magnetic_order": "none"}, "notes_on_the_results": {"notes": ["Every transition is moved up by 0.60 eV, which without the coupling would make the least direct gap 5.39 eV, as in HSE06. The coupling narrows r²SCAN's least direct gap by 0.83 eV, to 3.96 eV, which the shift makes 4.56 eV. It narrows r²SCAN's band gap by 0.84 eV, and the same change turns the 5.33 eV in HSE06 into 4.48 eV.", "All polarisations reach 1 per μm together, at 4.56 eV.", "Up to 12 eV, the mean ε₂, smoothed by 0.1 eV, has peaks of 1.6 at 4.8 eV, 2.4 at 6.3 eV, 4.3 at 7.9 eV and 3.2 at 9.7 eV.", "Without the coupling, by the same functional and shift, absorption would reach 1 per μm at 5.39 eV, which is 0.06 eV above its band gap of 5.33 eV; the spread between polarisations would be 0.15 eV; the index at 589 nm would be 1.79; the Abbe number would be 32.0; a film's efficiency would be 0.0%."]}, "run_times": {"this_property": ["r²SCAN single point, 2 runs (12 atoms): 13 s (36 k-points) and 24 s (96 k-points) on 4 vCPUs (Intel Xeon).", "r²SCAN single point with band energies, 2 runs (12 atoms, 36 k-points): 6 s (bands at 52 k-points) and 13 s (bands at 90 k-points) on 16 vCPUs (Intel Xeon).", "r²SCAN single point with band energies (12 atoms, 36 k-points, bands at 25 k-points): 22 s on 4 vCPUs (Intel Xeon).", "HSE06 single point with band energies (12 atoms, 16 k-points, bands at 6 k-points): 18 s on 16 vCPUs (Intel Xeon).", "r²SCAN+SOC single point with band energies (12 atoms, 36 k-points, with a search for the band edges over many further k-points): 29 s on 16 vCPUs (Intel Xeon).", "r²SCAN+SOC single point with independent-particle optics (12 atoms, 36 k-points, 972-point k-mesh for the optics, 260 bands): 10 min on 16 vCPUs (Intel Xeon).", "r²SCAN single point with independent-particle optics (12 atoms, 36 k-points, 972-point k-mesh for the optics, 130 bands): 1.8 min on 16 vCPUs (Intel Xeon).", "r²SCAN single point with independent-particle optics (12 atoms, 54 k-points, 130 bands, k·p interpolation between the k-points): 79 s on 4 vCPUs (Intel Xeon).", "Together these used 3.6 vCPU-hours."]}}